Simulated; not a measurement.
{"formula": "MgAg3Al2", "space_group": "P6_3/mmc", "property": "relaxed structure and formation energy", "method": {"name": "r²SCAN", "program": "dft", "known_error": "On alloys and other crystals with few anions or none in our tests, it missed measured formation enthalpies by 0.05 eV per atom and volumes by 1.5% on average. Its competing phases and elements may have used any of our builds. Put on one zero, their energies agreed within 0.13 meV per atom in nine of ten, but about one magnetic run in fifty ended in another state."}, "notes": ["The hull is built from a list of measured and predicted phases of these elements, in the same method. Most of those were relaxed by a learned potential and then loosely by DFT, which in a few left the potential's cell as it was.", "In our tests the cohesive energies of 22 transition metals missed by 0.4 eV per atom on average, and a compound carries its elements' errors in proportion.", "The states at the Fermi level are averaged over about 0.1 eV.", "A label such as Ag1 counts that element's sites, in the structure's order.", "The formation energy is relative to hcp Mg, fcc Ag and fcc Al.", "Our list of phases has no other structure of this formula, so none was compared."], "structure": {"cell": {"a": 4.541, "c": 11.54}, "sites": [["Mg", "2b", 0, 0, 0.25], ["Ag", "2a", 0, 0, 0], ["Ag", "4f", "1/3", "2/3", 0.1258], ["Al", "4f", "1/3", "2/3", 0.6136]], "relaxed_in": "r²SCAN", "before_relaxation": {"source": "a calculated one from the Alexandria database", "space_group": "P6_3/mmc", "cell": {"a": 4.529, "c": 12.057}, "sites": [["Mg", "2b", 0, 0, 0.25], ["Ag", "2a", 0, 0, 0], ["Ag", "4f", "1/3", "2/3", 0.1314], ["Al", "4f", "1/3", "2/3", 0.601]]}}, "values": {"formation_energy_eV_per_atom": -0.057, "energy_above_hull_meV_per_atom": 62, "cohesive_energy_eV_per_atom": 2.97, "band_gap_eV": 0.0, "states_at_fermi_level_per_eV_per_atom": 0.27, "unenhanced_sommerfeld_coefficient_mJ_per_K2_per_mol_of_atoms": 0.65, "density_g_per_cm3": 6.48, "volume_Å3_per_atom": 17.17, "magnetic_order": "none", "dimensions_of_bonding": 3, "is_polar": false, "nearest_neighbours_Å": {"Ag–Al": 2.63, "Mg–Ag": 2.89}, "neighbours": {"Mg": "8 Ag (2 at 2.89 and 6 at 2.99 Å) and 6 Al at 3.06 Å", "Ag1": "2 Mg at 2.89 Å, 6 Al at 2.93 Å and 6 Ag at 3.00 Å", "Ag2": "4 Al (3 at 2.63 and 1 at 2.76 Å), 4 Ag (1 at 2.87 and 3 at 3.00 Å) and 3 Mg at 2.99 Å", "Al": "7 Ag (3 at 2.63, 1 at 2.76 and 3 at 2.93 Å), 3 Mg at 3.06 Å and 1 Al at 3.15 Å"}, "lowest_mixture_of_other_formulas": [{"formula": "MgAg2Al", "space_group": "Fm-3m", "share_of_atoms": 0.667, "formation_energy_eV_per_atom": -0.158, "structure_is_from": "the Materials Project"}, {"formula": "AgAl", "space_group": "Pmmn", "share_of_atoms": 0.333, "formation_energy_eV_per_atom": -0.043, "structure_is_from": "Alexandria"}], "energy_above_that_mixture_meV_per_atom": 62}, "notes_on_the_results": {"notes": ["DFT reaches this structure both by itself and after a learned potential has taken the relaxation's first steps. No distortion of lower symmetry was looked for, except any that an order of spins or orbitals brings, so the crystal may be unstable against one.", "No lower state came from starting with parallel spins."]}, "run_times": {"relaxation_and_ground_state": ["The learned potential PET-MAD, first guess at the structure, which DFT may not use (12 atoms): 15 s on 4 vCPUs (AMD EPYC).", "r²SCAN single point, 6 runs (12 atoms): from 14 s (192 k-points, light settings) to 30 s (192 k-points, spin-polarised, light settings) on 4 vCPUs (Intel Xeon), summing to 2.2 min.", "r²SCAN relaxation, 4 runs (12 atoms): from 7 s (256 k-points, 4 steps) to 25 s (324 k-points, 10 steps) on 16 vCPUs (Intel Xeon), summing to 61 s.", "r²SCAN relaxation (12 atoms, 108 k-points, 5 steps): 12 s on 4 vCPUs (Intel Xeon).", "r²SCAN single point with band energies (12 atoms, 324 k-points, bands at 120 k-points): 7 s on 16 vCPUs (Intel Xeon).", "Together these used 29 vCPU-minutes."]}}